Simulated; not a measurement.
{"formula": "Sb2Te3", "space_group": "C2/m", "property": "point defect", "of": {"defect": "interstitial Sb"}, "method": {"name": "HSE06 supercell at one k-point, with the atoms held where r²SCAN+rVV10 left them after a search in PBEsol, and corrected for its size", "program": "VASP 6.6.1, with our DFT code for the band gap and the permittivities, our DFT code for the step to the valence-band top, and pydefect 0.10.1 for the correction", "known_error": "This sort of defect wasn't checked systematically, but donors' levels deeper than 0.1 eV were 0.3 eV from measured ones on average, and anion vacancies' 0.5 eV. Any check of this hybrid's levels against measurement, here or in the notes, used r²SCAN's step from the supercell's highest filled level to the valence-band top. None was repeated with the hybrid's own step, which is used here. That step is calculated in our DFT code, and is taken to be the same in VASP."}, "notes": ["Only its likeliest places were calculated, so a lower one may have been missed. Only the nearest neighbours are listed, so longer bonds may be left out.", "The remaining notes are on the crystal's structure and ground state.", "Without spin–orbit coupling, a narrow gap in r²SCAN+rVV10 of a compound of Sb, Te, Hg or Tl can be too wide as well as too narrow.", "With spin–orbit coupling a gap in r²SCAN+rVV10 is usually too narrow, so it needn't be nearer the real one than the gap without."], "caution": "Some of these results are doubtful; see the notes after them.", "values": {"host_band_gap_eV": 0.52, "stable_charges": null, "transition_levels": [{"charges": "+3/+1", "above_valence_band_eV": 0.27, "below_conduction_band_eV": 0.24}, {"charges": "+1/0", "above_valence_band_eV": null, "below_conduction_band_eV": null}]}, "structure": {"cell": {"a": 15.457, "b": 4.247, "c": 10.175, "beta": 95.4}, "sites": [["Sb", "4i", 0.0185, 0, 0.2855], ["Sb", "4i", 0.2352, 0, 0.6837], ["Te", "4i", 0.1698, 0, 0.1454], ["Te", "4i", 0.3638, 0, 0.5035], ["Te", "4i", 0.427, 0, 0.1381]], "relaxed_in": "r²SCAN+rVV10", "starting_structure": "a calculated one from the Materials Project"}, "ground_state": {"method": "r²SCAN+rVV10", "program": "our DFT code", "energy_above_hull_meV_per_atom": null, "magnetic_order": "none"}, "notes_on_the_results": {"notes": ["From another starting structure this defect rearranged the whole cell, so a lower form exists, its energies are upper limits, and its levels may be wrong.", "Charges from +3 to +1 were calculated, in a supercell of 50 atoms whose images lie 10.2 Å apart. There, at one mean-value k-point, away from Γ, VASP relaxed 13 defect structures with PBEsol, and then, with r²SCAN+rVV10, the best at each charge that the defect held. A relaxation stops, often at its first step in the second functional, once it is predicted to gain under 4 meV more in the first or 8 meV in the second, and that gain is counted. One that runs out of steps may have up to 50 meV left. The size correction (after Kumagai and Oba) uses a static permittivity of 17 to 183 by axis, from our DFT code's perturbation theory with r²SCAN. That functional gives this crystal a direct gap of only 0.43 eV, so the permittivity is a rough one, from a coarse k-mesh that avoids the points of high symmetry.", "VASP then ran HSE06 on three of the defect's structures and on the perfect cell, with the atoms held. Those are the states that were stable in r²SCAN or might become so, and the hybrid hasn't tested any other charge. The valence-band top is the perfect cell's highest level, moved by HSE06's own step from its k-point to the true top, and the gap of 0.5 eV is HSE06's by our DFT code. These values leave out spin–orbit coupling, which narrows the ground state's gap by 0.11 eV. The step from the perfect cell's highest filled level to the valence-band top is 0.30 eV, by two HSE06 runs in our DFT code on r²SCAN+rVV10's structures: the perfect supercell at its one k-point, and the crystal's own cell on a k-mesh. Having only one k-point shifts that level, usually downwards through the exact exchange, and counting the step from it cancels that error.", "The study in r²SCAN has these doubts. No charge more negative than +1 was calculated. The defect may rearrange again to take more carriers, so which of those are stable isn't known. The hybrid ran only on its structures, so a level beside a charge of 0 isn't settled here either.", "As the Fermi level rises through the gap, the defect's charge seems to go from +3 to +1, then 0. (+3/+1) lies 0.27 eV above the valence-band top and 0.24 eV below the conduction-band bottom. It takes more than one electron at once (negative U), and there the charge +2 lies 0.11 eV higher. (+1/0) is shallow: no supercell had that charge, and a hydrogen-like model with a calculated band mass of 0.16 free-electron masses binds it by under 0.01 eV. No negative state was found to be stable in the gap.", "Counting from the valence-band top, the study from r²SCAN+rVV10's energies, in the same gap, has (+3/+1) at 0.23 eV; (+1/0) shallow, under 0.01 eV from the conduction-band bottom by a hydrogen-like model. Not all of that study's levels are settled.", "At a charge of +3, it has 6 Te at 2.98 to 3.01 Å and 2 Sb at 3.59 Å, and 2 Sb atoms have moved 0.7 Å away from it. At a charge of +1, it has 6 Te at 3.00 to 3.09 Å, and 2 Sb atoms have moved 0.9 Å away from it.", "At a charge of +3 and +1 at least one starting structure didn't settle, or rearranged the whole cell, and is left out. No run was made at a charge of 0, so a deeper state there isn't ruled out. No run was made at a negative charge, since the search stops where PBEsol shows no level of the defect's own for more electrons, so such a state isn't ruled out. That near the valence-band top, and at so high a charge, (+3/+1) may not lie in the gap at all, given the error of the correction for the cell's size. The search stops at a charge of +3, though the defect has more electrons to lose. So a level may be missing where the Fermi level is low.", "The remark that a lower form exists rests on a run at a charge of +5, beyond the charges that were calculated here. So a further charge may be stable, but that doesn't show a lower form at any of these."]}, "run_times": {"this_property": ["Our DFT code, r²SCAN single point, 2 runs (10 atoms): 9 s (36 k-points) and 16 s (120 k-points) on 4 vCPUs (AMD EPYC).", "Our DFT code, r²SCAN single point with band energies, 4 runs (10 atoms, 81 k-points): from 7 s (bands at 68 k-points) to 13 s (bands at 132 k-points) on 16 vCPUs (AMD EPYC), summing to 39 s.", "Our DFT code, r²SCAN single point with band energies, 3 runs (10 atoms): from 7 s (60 k-points, bands at 4 k-points) to 18 s (81 k-points, bands at 30 k-points) on 4 vCPUs (AMD EPYC), summing to 38 s.", "Our DFT code, HSE06 single point with band energies (10 atoms, 60 k-points, bands at 11 k-points): 5.7 min on 16 vCPUs (AMD EPYC).", "Our DFT code, r²SCAN DFPT permittivity and Born charges with their ground state (10 atoms, 30 k-points): 2.9 min on 16 vCPUs (AMD EPYC).", "Our DFT code, r²SCAN DFPT Γ-point phonons with their ground state (10 atoms, 30 k-points): 6.9 min on 16 vCPUs (AMD EPYC).", "pydefect, finite-size charge corrections, 19 runs: 2 to 4 s each on 4 vCPUs, summing to 56 s.", "Our DFT code, HSE06 single point of the perfect supercell for the step to the valence-band top (50 atoms, 1 k-point): 73 s on 16 vCPUs (Intel Xeon).", "Our DFT code, HSE06 single point with band edges for the step to the valence-band top (10 atoms, 72 k-points): 1.8 min on 16 vCPUs (Intel Xeon).", "Its runs, timed or not, include those on the perfect crystal, and the semilocal search for the defect's structures."]}}